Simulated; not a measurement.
{"formula": "V5Fe4P4", "space_group": "I4/m", "property": "plasma frequency and Fermi velocity", "method": {"name": "r²SCAN", "program": "The DFT code and BoltzTraP2 26.3.1", "known_error": "In our tests on 28 metals, its plasma frequencies missed the measured ones by 13% in the median and were mostly too high, most of all in the magnets Fe and FeSn, at 1.7 and 2.6 times the measured."}, "notes": ["BoltzTraP2 interpolated the bands from 4088 irreducible k-points. The sums over the Fermi surface are at 300 K, without spin–orbit coupling. The plasma frequency is Drude's, unscreened. All electrons are taken to have one mean free path λ, which isn't calculated. Correlations that make electrons heavier are left out.", "These are the figures of the magnetic order that is given, and can change much with that order.", "The remaining notes are on the crystal's structure and ground state.", "r²SCAN puts the magnetic metals Cr, Fe and Co too low in energy beside many of their compounds, so one that has been made can seem unstable, most of all where that element is among its competing phases.", "r²SCAN can give a metal moments that are too large, or that the real one lacks, and can choose the wrong order."], "structure": {"cell": {"a": 9.808, "c": 3.289}, "sites": [["V", "2a", 0, 0, 0], ["V", "8h", 0.3068, 0.3787, 0], ["Fe", "8h", 0.1026, 0.5912, 0], ["P", "8h", 0.0636, 0.2411, 0]], "relaxed_in": "r²SCAN", "starting_structure": "a guess, made by putting other elements into a known structure and scaling its cell"}, "values": {"plasma_frequency_eV": 2.52, "rms_fermi_velocity_1e5_m_per_s": 2.72, "resistivity_times_mean_free_path_1e-16_ohm_m2": 22.6, "lowest_plasma_frequency_eV": 2.41, "highest_plasma_frequency_eV": 2.71, "resistivity_times_mean_free_path_along_best_axis_1e-16_ohm_m2": 18.9, "resistivity_times_mean_free_path_along_worst_axis_1e-16_ohm_m2": 25.1, "spin_polarisation_of_current_percent": -58}, "ground_state": {"method": "r²SCAN", "program": "dft", "energy_above_hull_meV_per_atom": 51, "magnetic_order": "ferrimagnetic"}, "notes_on_the_results": {"notes": ["The plasma frequency is 2.41 eV in the ab plane and 2.71 along c, with a root mean square of 2.52.", "The resistivity times λ is 25.1 × 10⁻¹⁶ Ω m² in the ab plane and 18.9 along c, with a harmonic mean of 22.6.", "The mean plasma frequency is 1.15 eV for the majority spin and 2.24 eV for the minority spin, which add in squares. In these sums the two spins have 0.09 and 0.31 states per eV and atom, with root-mean-square velocities of 2.62 and 2.74 × 10⁵ m/s. With one relaxation time, the current's spin polarisation is 58%, in favour of the minority spin."]}, "run_times": {"this_property": ["r²SCAN single point with band energies, 20 runs (13 atoms, 648 k-points, spin-polarised): from 18 s (bands at 96 k-points) to 44 s (bands at 445 k-points) on 16 vCPUs (AMD EPYC), summing to 11 min.", "BoltzTraP2, band interpolation and Boltzmann transport, 4 runs (13 atoms): from 5 s (17 bands, 96 irreducible k-points) to 15 s (17 bands, 1,334 irreducible k-points) on 4 vCPUs (AMD EPYC), summing to 31 s.", "BoltzTraP2, band interpolation and Boltzmann transport (13 atoms, 17 bands, 4,088 irreducible k-points): 74 s on 32 vCPUs (AMD EPYC).", "Together these used 3.6 vCPU-hours."]}}